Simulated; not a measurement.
{"material": "amorphous Al₆₃Sr₃₇ oxide", "family": "silicate glasses and oxynitrides", "design": {"base": "Al", "second": "Sr", "second_percent": 37, "third": null, "third_percent": 0, "fourth": null, "fourth_percent": 0, "nitrogen": 0}, "nominal_atomic_percent": {"Al": 27.21, "O": 56.8, "Sr": 15.98}, "method": "One cell of this glass, which learned potentials quenched from the melt and DFT then relaxed. One cell's values scatter about the glass's. Springs kept the hot anions from pairing. So fast a quench leaves more disorder than a real glass has, and the composition may really crystallise or unmix. VASP then calculated the cells in r²SCAN+rVV10 at one k-point, without spin. A cell counts as relaxed if no force is over 0.15 eV/Å. A learned potential proposes how the ions follow a strain or a field, and directions in which it slides are pinned. That can leave one cell's modulus a fifth too high. The moduli are Voigt's averages, an upper bound. Neighbours are counted within 1.32 times the cation's usual distance to its three nearest anions, and their means are over the cations. The mean bond length averages each kind of bond's median. The formation energy is from the elements' crystals and molecules, whose runs had their own cutoff and k-meshes, with no correction. The electrons' responses are plain r²SCAN's. The spectrum is of independent electrons on a finer mesh, with the empty bands raised by HSE06's shift. Tauc's line is fitted where α is 30,000 to 200,000 per cm, and no gap is given where it ends well below the cells' lowest transitions. The index is at 633 nm, from ε∞ in a finite field, with that spectrum's dispersion.", "check_against_measurements": {"summary": "Against measurements on dense films and bulk glasses of oxides and oxynitrides, this method's mean error, and its root-mean-square error in a change, were: density 1% low and 5% (45 cases); Young's modulus 18% low and 21% (29 cases); index 1% high and 3% (34 cases); dielectric constant κ 3% low and 37% (76 cases); Tauc gap 13% low and 23% (31 cases, and 1 with no value). Over amorphous materials of all sorts, they were 1% high and 2% for 50 bond lengths, and 1% high and 13% for 53 coordination numbers. No formation energy or thermal conductivity was compared.", "properties": {"density": {"bar": "met", "least_change_taken_as_resolved": "12%"}, "Young's modulus": {"bar": "missed, with an error in a change of 21% (23% among films), against a bar of 11% and 64% for predicting no change", "least_change_taken_as_resolved": "26%"}, "refractive index": {"bar": "missed, with an error in a change of 4.1% among films, against a bar of 3.5% and 19% for predicting no change", "least_change_taken_as_resolved": "7%"}, "dielectric constant κ": {"bar": "missed, with an error in a change of 37% (45% among films), against a bar of 15% and 90% for predicting no change", "least_change_taken_as_resolved": "45%"}, "Tauc gap": {"bar": "missed, with an error in a change of 23%, against a bar of 9% and 39% for predicting no change", "least_change_taken_as_resolved": "26%"}, "mean bond length": {"bar": "missed, with an error in a change of 2.7% among films, against a bar of 2% and 22% for predicting no change", "least_change_taken_as_resolved": "4%"}, "mean coordination number": {"bar": "missed, with an error in a change of 13% (15% among films), against a bar of 10% and 69% for predicting no change", "least_change_taken_as_resolved": "17%"}}}, "atoms_in_the_cell": {"Al": 28, "O": 58, "Sr": 16}, "density_g_per_cm3": 3.585, "youngs_modulus_gpa": 93.124, "mean_coordination": 5.068, "mean_bond_length_angstrom": 2.17, "formation_energy_ev_per_atom": -3.237, "static_dielectric_constant": 9.199, "refractive_index": 1.683, "tauc_gap_ev": 4.947, "bulk_modulus_gpa": 75.705, "shear_modulus_gpa": 35.955, "electronic_dielectric_constant": 2.779, "hse06_gap_between_levels_at_gamma_ev": 4.75, "failures": [], "structure_from_the_learned_potential": {"cubic_cell_side_angstrom": 11.318, "positions_angstrom": {"Al": [[1.251, 5.238, 9.495], [2.599, 0.984, 4.99], [8.836, 7.472, 0.893], [5.027, 2.019, 9.62], [8.156, 7.032, 8.986], [6.9, 7.368, 5.444], [7.553, 0.368, 5.365], [3.81, 6.131, 5.009], [11.241, 3.658, 2.468], [4.174, 4.88, 10.63], [3.4, 7.937, 10.973], [4.292, 0.051, 2.432], [7.218, 9.505, 3.044], [5.891, 7.027, 10.428], [1.434, 8.173, 4.895], [1.529, 10.706, 6.666], [4.8, 0.138, 7.055], [9.309, 6.045, 6.971], [2.78, 10.91, 10.711], [6.506, 9.196, 7.899], [7.379, 0.654, 8.209], [0.602, 6.373, 0.679], [11.261, 1.053, 0.681], [9.21, 10.373, 0.704], [5.535, 2.82, 1.165], [0.925, 5.805, 6.676], [8.211, 4.38, 1.554], [8.161, 1.896, 10.878]], "O": [[10.572, 7.487, 1.203], [5.796, 5.449, 11.168], [4.266, 3.57, 9.335], [11.202, 5.846, 10.438], [0.631, 5.191, 1.962], [8.135, 10.588, 4.095], [8.003, 0.354, 0.521], [9.496, 7.615, 7.949], [0.717, 2.368, 1.547], [1.156, 0.246, 10.98], [0.474, 3.559, 4.106], [4.096, 6.693, 9.848], [6.69, 8.011, 3.799], [5.101, 8.151, 0.289], [0.255, 10.181, 7.692], [10.668, 4.903, 6.815], [4.534, 5.036, 3.887], [7.289, 8.793, 6.404], [10.445, 11.19, 1.705], [8.297, 5.428, 8.29], [2.616, 5.409, 6.151], [0.183, 8.86, 3.912], [7.934, 7.247, 10.713], [3.753, 0.852, 9.959], [6.163, 1.985, 10.984], [2.382, 5.053, 10.781], [6.72, 3.657, 2.194], [3.092, 0.436, 6.75], [8.238, 6.117, 1.872], [0.308, 7.068, 5.68], [8.419, 6.428, 5.492], [3.159, 11.179, 3.765], [10.098, 1.737, 10.914], [8.232, 9.096, 1.578], [1.939, 7.575, 0.567], [4.902, 9.76, 7.454], [8.025, 1.981, 4.859], [4.087, 3.705, 0.776], [4.947, 1.663, 2.358], [5.684, 1.328, 8.083], [8.451, 0.181, 6.884], [1.027, 3.624, 8.813], [2.908, 7.438, 4.212], [2.257, 9.235, 6.048], [1.405, 6.465, 8.254], [7.089, 10.434, 9.001], [8.34, 3.586, 0.032], [5.797, 0.31, 5.607], [9.914, 9.723, 10.613], [5.186, 6.936, 5.853], [8.279, 1.803, 9.112], [0.931, 0.68, 5.559], [6.45, 7.663, 8.798], [9.51, 3.712, 2.549], [2.855, 9.305, 9.968], [3.37, 2.514, 4.981], [5.707, 10.295, 2.604], [3.492, 10.742, 0.996]], "Sr": [[5.94, 10.446, 11.287], [10.437, 2.598, 5.65], [4.546, 9.338, 4.8], [8.611, 1.413, 2.664], [9.796, 3.967, 9.485], [1.037, 9.54, 1.893], [5.758, 2.932, 4.437], [3.556, 7.704, 7.759], [10.25, 0.173, 9.095], [0.129, 8.316, 9.414], [9.763, 9.286, 5.983], [2.72, 3.774, 2.984], [2.92, 3.224, 7.27], [2.169, 2.658, 10.845], [5.718, 6.264, 2.175], [10.288, 6.41, 3.592]]}}, "structure_relaxed_by_dft": {"cubic_cell_side_angstrom": 11.264, "positions_angstrom": {"Al": [[1.243, 5.214, 9.463], [2.528, 0.968, 4.936], [8.796, 7.436, 0.887], [5.011, 2.033, 9.561], [8.116, 7.008, 8.934], [6.878, 7.358, 5.426], [7.528, 0.344, 5.333], [3.807, 6.097, 4.997], [11.208, 3.642, 2.487], [4.151, 4.867, 10.597], [3.397, 7.907, 10.931], [4.248, 0.041, 2.412], [7.18, 9.463, 3.015], [5.884, 6.988, 10.397], [1.434, 8.11, 4.865], [1.519, 10.63, 6.636], [4.759, 0.154, 7.014], [9.276, 6.024, 6.928], [2.776, 10.852, 10.618], [6.47, 9.179, 7.863], [7.337, 0.698, 8.145], [0.615, 6.338, 0.686], [11.217, 1.036, 0.658], [9.165, 10.325, 0.697], [5.512, 2.804, 1.166], [0.923, 5.76, 6.66], [8.177, 4.365, 1.577], [8.129, 1.893, 10.835]], "O": [[10.529, 7.462, 1.196], [5.78, 5.412, 11.144], [4.236, 3.575, 9.292], [11.13, 5.812, 10.4], [0.645, 5.182, 1.998], [8.12, 10.529, 4.059], [7.961, 0.368, 0.553], [9.475, 7.576, 7.92], [0.711, 2.355, 1.532], [1.157, 0.235, 10.895], [0.505, 3.469, 4.115], [4.082, 6.647, 9.819], [6.643, 7.984, 3.783], [5.087, 8.118, 0.306], [0.268, 10.094, 7.679], [10.617, 4.861, 6.801], [4.552, 4.994, 3.901], [7.267, 8.789, 6.374], [10.418, 11.116, 1.689], [8.217, 5.412, 8.214], [2.607, 5.373, 6.124], [0.173, 8.815, 3.906], [7.891, 7.193, 10.662], [3.741, 0.851, 9.867], [6.134, 1.977, 10.931], [2.35, 5.045, 10.774], [6.699, 3.613, 2.206], [3.051, 0.432, 6.703], [8.196, 6.101, 1.883], [0.306, 7.013, 5.656], [8.415, 6.452, 5.448], [3.082, 11.093, 3.716], [10.043, 1.71, 10.853], [8.183, 9.049, 1.557], [1.922, 7.567, 0.559], [4.864, 9.728, 7.416], [7.996, 1.961, 4.84], [4.061, 3.681, 0.775], [4.883, 1.654, 2.342], [5.646, 1.37, 8.008], [8.435, 0.195, 6.849], [1.035, 3.606, 8.761], [2.901, 7.385, 4.162], [2.257, 9.166, 6.018], [1.402, 6.439, 8.228], [7.035, 10.435, 8.951], [8.322, 3.573, 0.06], [5.769, 0.3, 5.568], [9.828, 9.688, 10.527], [5.161, 6.936, 5.841], [8.229, 1.834, 9.062], [0.874, 0.632, 5.525], [6.413, 7.654, 8.765], [9.482, 3.735, 2.586], [2.865, 9.249, 9.885], [3.339, 2.474, 4.937], [5.665, 10.25, 2.594], [3.476, 10.677, 0.96]], "Sr": [[5.919, 10.409, 11.231], [10.357, 2.57, 5.656], [4.524, 9.289, 4.778], [8.651, 1.423, 2.67], [9.732, 3.955, 9.42], [1.076, 9.526, 1.921], [5.719, 2.853, 4.426], [3.532, 7.686, 7.741], [10.183, 0.18, 9.006], [0.145, 8.288, 9.413], [9.762, 9.241, 5.936], [2.733, 3.766, 2.969], [2.923, 3.192, 7.22], [2.16, 2.637, 10.78], [5.693, 6.245, 2.201], [10.236, 6.407, 3.568]]}}, "run_times": ["melt and quench on the learned potential PET-MAD-S 1.6 (with VASP's single points, to correct its pressure), 6 runs (97 to 102 atoms): 9,338 to 9,883 s each on 4 vCPUs (AMD EPYC).", "r²SCAN+rVV10 relaxation in VASP, 6 runs (97 to 102 atoms): 390 to 1,935 s each on 16 vCPUs (AMD EPYC).", "r²SCAN response to a field in VASP, 4 runs (97 to 102 atoms): 804 to 1,548 s each on 16 vCPUs (AMD EPYC, Intel Xeon).", "r²SCAN+rVV10 force constants in VASP, 4 runs (97 to 102 atoms): 595 to 935 s each on 16 vCPUs (AMD EPYC, Intel Xeon).", "r²SCAN+rVV10 elastic constants in VASP, 6 runs (97 to 102 atoms): 807 to 1,334 s each on 16 vCPUs (AMD EPYC).", "HSE06 levels in VASP, 4 runs (97 to 102 atoms): 199 to 220 s each on 16 vCPUs (AMD EPYC, Intel Xeon).", "r²SCAN optical spectrum in VASP, 4 runs (97 to 102 atoms): 664 to 825 s each on 16 vCPUs (AMD EPYC).", "r²SCAN response to a field in VASP (again, by damped steps, as the Born charges had missed their sum rule) (102 atoms): 2,074 s on 16 vCPUs (Intel Xeon)."]}